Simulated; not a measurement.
{"formula": "RbRhPuS3", "space_group": "P2_1/m", "property": "orbital make-up of the electronic states", "method": {"name": "r²SCAN+rVV10, with Löwdin's projections of the states", "program": "our DFT code", "known_error": "In our tests on 61 crystals, our DFT code and VASP agreed within 0.05 eV on a centre and 1 point on a share nine times in ten, but another choice of orbitals often changes a share by 10 to 60% of itself, and typically moves a centre by 0.1 eV, or by 0.3 for an early metal's d and 0.7 for a metal's p."}, "notes": ["Our DFT code projects the states on free atoms' orbitals, made orthogonal by Löwdin's method, and our own script averages over energy, so counts and shares are approximate.", "A shell's centre is the mean energy of the middle 80% of its filled states, over all its element's atoms, and its marks are the means around their 10% and 90% points. Its count includes its share of the bonds, so a formally empty shell has one too.", "Energies are from the Fermi level, and states are counted down to −12 eV, or −17 for Rb 4p, Pu 6d and S 3p. A shell may have gaps between its marks, so its centre is a mean and needn't be a level. Weight in a distant band can pull a mark far out, and the centre too.", "In reality the 5f states of Pu are much changed by spin–orbit coupling and by correlation, which are left out, so their figures are only a rough guide.", "Densities of states are of both spins, and are converged to about 5%, except beside narrow peaks and in dips. Those at the Fermi level are averaged over about 0.1 eV, so beside a steep edge they take in its tail.", "The empty d shell of Rb isn't projected on, though those of Ca, Sr and Ba are. So the other atoms' figures take in part of that weight, and can read up to about a fifth higher than they would beside one of those three.", "The rest of the states lies in shells that aren't named, such as most elements' outer s, or in no orbital, as between the atoms. Most metals' empty p shells aren't projected on, so their neighbours' counts and shares take in part of that weight.", "The d shell of Pu is wide enough to take in part of the neighbours' states, so its weight in the filled states and at the Fermi level can be too high.", "These states are calculated without spin–orbit coupling, which would split Rb 4p.", "The remaining notes are on the crystal's structure and ground state.", "A partly filled 5f shell has several states in r²SCAN, and a calculation can end in one that is up to 0.1 eV per atom above the lowest, with another gap and another ranking of the magnetic orders.", "r²SCAN puts the filled 5f levels of plutonium too high and the empty ones too low, which can close a gap.", "r²SCAN+rVV10 can give a metal moments that are too large, or that the real one lacks, and can choose the wrong order."], "caution": "The crystal's structure or ground state is in some doubt; see the notes after the results.", "structure": {"cell": {"a": 8.825, "b": 4.039, "c": 9.251, "beta": 107.95}, "sites": [["Rb", "2e", 0.2004, 0.25, 0.2409], ["Rh", "2e", 0.08, 0.25, 0.5905], ["Pu", "2e", 0.6762, 0.25, 0.1513], ["S", "2e", 0.1257, 0.25, 0.8604], ["S", "2e", 0.5382, 0.25, 0.8429], ["S", "2e", 0.8117, 0.25, 0.4592]], "relaxed_in": "r²SCAN+rVV10", "starting_structure": "a calculated one from the Alexandria database"}, "values": {"filled_shells": {"Rb 4p": {"electrons_per_atom": 6.0, "centre_eV": -11.32, "lower_mark_eV": -11.6, "upper_mark_eV": -11.2}, "Rh 4d": {"electrons_per_atom": 8.1, "centre_eV": -2.86, "lower_mark_eV": -5.7, "upper_mark_eV": -0.7}, "Pu 6d": {"electrons_per_atom": 2.3, "centre_eV": null, "lower_mark_eV": null, "upper_mark_eV": -1.6}, "Pu 5f": {"electrons_per_atom": 5.2, "centre_eV": -1.23, "lower_mark_eV": -2.6, "upper_mark_eV": -0.3}, "S 3p": {"electrons_per_atom": 4.5, "centre_eV": -3.47, "lower_mark_eV": -5.6, "upper_mark_eV": -1.4}}, "states_at_the_fermi_level_per_eV_per_atom": 0.58, "mean_states_per_eV_per_atom_in_ranges_from_the_fermi_level": {"−1.5 to 0 eV": 0.9, "−0.3 to 0 eV": 0.74, "0 to 0.3 eV": 0.47, "0 to 1.5 eV": 0.54}, "shares_at_the_fermi_level_percent": {"Pu 5f": 49, "Rh 4d": 29, "S 3p": 17, "Pu 6d": 3, "the rest": 3}, "states_at_the_fermi_level_per_eV_per_atom_of_its_element": {"Rh 4d": 1.0, "Pu 6d": 0.11, "Pu 5f": 1.69, "S 3p": 0.19}}, "ground_state": {"method": "r²SCAN+rVV10", "program": "our DFT code", "energy_above_hull_meV_per_atom": 120, "magnetic_order": "antiferromagnetic"}, "notes_on_the_results": {"notes": ["Part of Pu 6d lies far down, among the s bands, which pull its lower mark down to −13.0 eV, and can pull its centre too, which comes out at −5.08 eV, so neither is given as a value.", "Within 1.5 eV of the Fermi level the density of states, per eV and atom and averaged over about 0.1 eV, is highest (1.66) at −1.35 eV. It stays above half of that from −1.68 to −0.83 eV, which reaches beyond those 1.5 eV. Within 1.5 eV of the Fermi level it is lowest (0.14) at the upper end of that range.", "The remaining notes are on the crystal's structure and ground state.", "The ground state's moments on plutonium are the spins alone, without the orbital moments that spin–orbit coupling brings. The real moments on plutonium, and their order, may be quite different, or they may vanish."]}, "run_times": {"this_property": ["Our DFT code, r²SCAN+rVV10 single point with density of states, 2 runs (24 atoms, 512-point k-mesh for the density of states, spin-polarised): 17 min (108 k-points) and 26 min (234 k-points) on 16 vCPUs (Intel Xeon)."]}}